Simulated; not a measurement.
{"formula": "Mg3Rh3CuZn2", "space_group": "P-62m", "property": "optical response and colour of a metal", "method": {"name": "r²SCAN", "program": "dft", "known_error": "In our tests on 21 metals, its reflectance near 633 nm missed the measured one by 4 percentage points in the median, but by 19 to 28 in copper, TiN and AuAl₂, and in an earlier test by 38 in VN."}, "notes": ["The spectrum is that of independent particles, without local fields or spin–orbit coupling. The free electrons' damping isn't calculated, but taken as 0.1 eV. The transitions between bands are smeared by 0.1 eV, and their lifetimes, which would smooth peaks and dips, are left out.", "A reflectance is a flat surface's at normal incidence, and the colour is that of its mirror reflection in daylight. They and ε are means over polarisations. The film is free-standing and has that mean ε, and the sunlight is AM1.5G. The sphere is far smaller than the wavelength, and a value for a range is a mean over photon energy.", "The lowest plasmon is taken as the first energy at which ε₁ rises through zero with an ε₂ under 2, or under 5 if that zero is sharp. The strongest peak of energy loss can lie far higher. Over 8 eV ε₁ often grazes zero, so the plasmon can be many eV wide, and another zero could have counted. Its energy hasn't been tested against measurement."], "values": {"unscreened_plasma_energy_of_free_electrons_eV": 5.0, "least_unscreened_plasma_energy_over_polarisations_eV": 3.99, "polarisation_of_plasmon_and_onset": "across c", "lowest_plasmon_eV": 13.94, "interband_onset_eV": null, "reflectance_percent": {"450 nm": 48, "550 nm": 53, "633 nm": 55, "650 nm": 56}, "permittivity_at_633_nm": {"ε1": -3.9, "ε2": 13}, "interband_ε2": {"0.5 eV": 39, "0.75 eV": 36, "1 eV": 39, "1.25 eV": 24, "1.5 eV": 19, "2 eV": 12, "3 eV": 12, "5 eV": 6.3}, "plasmonic_quality_−ε1/ε2_at_633_nm": 0.31, "colour_CIELAB": {"L*": 77, "a*": 1, "b*": 5, "C*": 5}, "sunlight_absorbed_by_an_opaque_piece_percent": 40, "daylight_through_a_10_nm_film_percent": 34, "width_of_hyperbolic_range_eV": 0.0, "absorption_of_a_small_sphere_in_water_um2_per_um3": {"400 to 700 nm": 19, "700 to 1350 nm": 5.4}, "mean_interband_ε2_from_800_to_2500_nm": 31}, "structure": {"cell": {"a": 7.12, "c": 2.953}, "sites": [["Mg", "3f", 0.2853, 0, 0], ["Rh", "3g", 0.6258, 0, 0.5], ["Cu", "1b", 0, 0, 0.5], ["Zn", "2c", "1/3", "2/3", 0]], "relaxed_in": "r²SCAN", "starting_structure": "a calculated one from the Alexandria database"}, "ground_state": {"method": "r²SCAN", "program": "dft", "energy_above_hull_meV_per_atom": 78, "magnetic_order": "none"}, "notes_on_the_results": {"notes": ["The free electrons' plasma energy is 5.00 eV (5.4 across c and 4.0 along c). The plasmon is given for light polarised across c, where the crystal conducts best. That polarisation's ε₁ first rises through zero at 7.30 eV, but with an ε₂ of 3.3 that is too damped to count as a plasmon. With such a loss a zero counts only if its width is under a fifth of its energy, and this one's width is 4.64 eV. The lowest zero that is sharp, or has little loss, is the plasmon at 13.94 eV.", "Up to 8 eV, the mean ε₂ of the transitions between bands has a local peak of 42 at 0.9 eV. For light polarised across c, the ε₂ of the transitions between bands is already over 1 at 0.3 eV, the lowest energy that is looked at, so no onset is given. A clear window, in which it stays under 1 just above the plasmon, is looked for only where the plasmon lies under 5 eV.", "At 633 nm, by axis, ε is −8.6 + 14i across c and 5.3 + 11i along c. Depending on the polarisation, it reflects 63% across c and 39% along c, a contrast of 24 points.", "The absorption of a small sphere of it in water has no strong, clear peak between 0.5 and 5 eV, but rises to 85 μm² per μm³ by 5 eV. The sphere's plasmon needs ε₁ near −3.5 and a small ε₂.", "From 0.73 eV to 3.24 eV, ε₁ is negative for one polarisation and positive for another, and that is the widest of several such stretches. But to count as hyperbolic it has to be larger in size than ε₂ in both, and no such range is 0.05 eV wide. Within that stretch it comes nearest at 2.04 eV, where ε is −7.3 + 13i across c and 6.3 + 12i along c."]}, "run_times": {"this_property": ["r²SCAN single point with independent-particle optics (9 atoms, 540 k-points, 121 bands, k·p interpolation between the k-points): 1.8 min on 4 vCPUs (Intel Xeon)."]}}